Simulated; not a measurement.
{"formula": "VWTe4", "space_group": "Cm", "property": "relaxed structure and formation energy", "method": {"name": "r²SCAN+rVV10", "program": "our DFT code", "known_error": "On layered crystals in our tests, it missed measured formation enthalpies by 0.08 eV per atom and volumes by 1.9% on average. Its competing phases and elements may have used any of our builds. Put on one zero, their energies agreed within 0.13 meV per atom in nine of ten, but about one magnetic run in fifty ended in another state."}, "notes": ["The values with spin–orbit coupling rest on a further run, with no atom moved and the spins started along c. All the others leave it out. In our tests on six compounds, our DFT code and VASP differed by 0.01 eV per atom on average in the coupling's effect on the formation energy.", "The hull is built from a list of measured and predicted phases of these elements, in the same method. Most of those were relaxed by a learned potential and then loosely by DFT, which in a few left the potential's cell as it was.", "In our tests the cohesive energies of 22 transition metals missed by 0.4 eV per atom on average, and a compound carries its elements' errors in proportion.", "The states at the Fermi level are averaged over about 0.1 eV.", "A label such as Te1 counts that element's sites, in the structure's order.", "The formation energy is relative to bcc V, bcc W and trigonal Te.", "Our list of phases has no other structure of this formula, so none was compared.", "r²SCAN+rVV10 can give a metal moments that are too large, or that the real one lacks, and can choose the wrong order."], "structure": {"cell": {"a": 14.318, "b": 3.497, "c": 6.379, "beta": 110.14}, "sites": [["V", "2a", 0, 0, 0], ["W", "2a", 0.4865, 0, 0.6307], ["Te", "2a", 0.0955, 0, 0.4656], ["Te", "2a", 0.393, 0, 0.1618], ["Te", "2a", 0.6425, 0, 1.0121], ["Te", "2a", 0.8423, 0, 0.6241]], "relaxed_in": "r²SCAN+rVV10", "before_relaxation": {"source": "a calculated one from the Alexandria database", "space_group": "Cm", "cell": {"a": 15.711, "b": 3.341, "c": 6.41, "beta": 103.29}, "sites": [["V", "2a", 0, 0, 0], ["W", "2a", 0.4893, 0, 0.6366], ["Te", "2a", 0.0929, 0, 0.4399], ["Te", "2a", 0.3979, 0, 0.1929], ["Te", "2a", 0.6309, 0, 0.9701], ["Te", "2a", 0.8573, 0, 0.6741]]}}, "values": {"formation_energy_eV_per_atom": -0.234, "energy_above_hull_meV_per_atom": 96, "cohesive_energy_eV_per_atom": 4.13, "band_gap_eV": 0.0, "states_at_fermi_level_per_eV_per_atom": 0.3, "unenhanced_sommerfeld_coefficient_mJ_per_K2_per_mol_of_atoms": 0.7, "density_g_per_cm3": 8.25, "volume_Å3_per_atom": 24.99, "magnetic_order": "antiferromagnetic", "kind_of_order_is_decided_in_this_method": true, "net_moment_μB_per_formula_unit": 0.0, "formation_energy_with_spin_orbit_eV_per_atom": -0.224, "band_gap_with_spin_orbit_eV": 0.0, "states_at_fermi_level_with_spin_orbit_per_eV_per_atom": 0.32, "dimensions_of_bonding": 2, "is_polar": true, "nearest_neighbours_Å": {"V–Te": 2.67, "W–Te": 2.68}, "neighbours": {"V": "6 Te (3 at 2.67, 2 at 2.75 and 1 at 2.81 Å) and 2 W at 2.89 Å [VTe₆ octahedron, angles 75 to 115°]", "W": "6 Te at 2.68 to 2.83 Å, 2 V at 2.89 Å and 2 W at 3.50 Å [WTe₆ octahedron, angles 74 to 114°]", "Te1": "2 W at 2.78 Å and 1 V at 2.81 Å", "Te2": "2 V at 2.75 Å and 1 W at 2.83 Å", "Te3": "2 V at 2.67 Å and 1 W at 2.68 Å", "Te4": "1 V at 2.67 Å and 2 W at 2.69 Å"}, "shortest_distances_of_other_pairs_Å": {"V–V": 3.5}, "lowest_mixture_of_other_formulas": [{"formula": "VTe2", "space_group": "Pa-3", "share_of_atoms": 0.5, "formation_energy_eV_per_atom": -0.547, "structure_is_by_analogy": true}, {"formula": "WTe2", "space_group": "Pmn2_1", "share_of_atoms": 0.5, "formation_energy_eV_per_atom": -0.115, "structure_is_from": "the Materials Project"}], "energy_above_that_mixture_meV_per_atom": 96}, "notes_on_the_results": {"notes": ["DFT reaches this structure both by itself and after a learned potential has taken the relaxation's first steps. No distortion of lower symmetry was looked for, except any that an order of spins or orbitals brings, so the crystal may be unstable against one.", "Through its 6 Te, V shares edges with 2 V and 4 W. Through its 6 Te, W shares edges with 4 V and 2 W.", "The strongest bonds, judged by their lengths, form layers, and the shortest contact between those is Te–Te at 3.76 Å.", "Its electrons could fill whole bands, but these overlap the next by at least 1.12 eV."]}, "run_times": {"relaxation_and_ground_state": ["The learned potential PET-OMat, first guess at the structure, which DFT may not use (6 atoms): 12 s on 4 vCPUs (Intel Xeon).", "Our DFT code, r²SCAN+rVV10 single point, 3 runs (6 atoms): from 12 s (240 k-points, light settings) to 17 s (60 k-points, spin-polarised) on 4 vCPUs (AMD EPYC), summing to 46 s.", "Our DFT code, r²SCAN+rVV10 single point, 18 runs (spin-polarised, light settings): from 8 s (6 atoms, 288 k-points) to 79 s (24 atoms, 72 k-points) on 16 vCPUs (AMD EPYC), summing to 6.7 min.", "Our DFT code, r²SCAN+rVV10 relaxation, 7 runs (spin-polarised): from 6 s (6 atoms, 120 k-points, 2 steps) to 86 s (6 atoms, 768 k-points, 7 steps) on 16 vCPUs (AMD EPYC), summing to 5.5 min.", "Our DFT code, r²SCAN+rVV10 single point (12 atoms, 120 k-points, spin-polarised, light settings): 78 s on 16 vCPUs (AMD EPYC).", "Our DFT code, r²SCAN+rVV10 single point with band energies (12 atoms, 384 k-points, bands at 232 k-points, spin-polarised): 95 s on 16 vCPUs (AMD EPYC).", "Our DFT code, r²SCAN+rVV10 single point with density of states (12 atoms, 81 k-points, 648-point k-mesh for the density of states, spin-polarised): 47 s on 16 vCPUs (AMD EPYC).", "Our DFT code, r²SCAN+rVV10+SOC single point with density of states (12 atoms, 81 k-points, 648-point k-mesh for the density of states): 99 s on 16 vCPUs (AMD EPYC).", "Together these used 4.7 vCPU-hours."]}}